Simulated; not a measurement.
{"title": "The residual resistivity of AuAl2 (fluorite) with Al on sites of Au, 5.8 for each 100 of all its sites, which is 17% of its Au sites", "composition, at.%": {"Al": 72.5, "Au": 27.5}, "the perfect crystal": "AuAl2 (fluorite), Fm-3m (225)", "series": ["The residual resistivity of AuAl2 (fluorite) with Al on sites of Au", "The residual resistivity of AuAl2 (fluorite) with defects, about 6 for each 100 of all the crystal's sites", "The residual resistivity of aluminides with Al on sites of the other element, about 6 for each 100 of all the crystal's sites"], "method": "The Kubo–Greenwood formula, summed by our own script on the levels and velocities of plane-wave PAW DFT in VASP 6.6.1, in r²SCAN, PBEsol and LDA, all on structures that PBEsol relaxed at 400 eV on 2×2×2 k-points. Each method has one self-consistent run on each cell, on 8 other inequivalent k-points, at 400 eV, with a Gaussian smearing of 0.1 eV and the PBE PAW datasets Al and Au. The runs have no spin, and no moments were tried. A periodic cell conducts perfectly by itself, so each one's conductivity, as a mean over directions, was summed with an added scattering rate η of 0.1 to 0.5 eV (a Lorentzian's half width), and fitted to 1/(ρ + aη) + cη. The result is the cells' mean ρ, and the extrapolation is our own. The atoms are at rest, so it leaves out phonons, as well as grain boundaries, surfaces, spin–orbit coupling and localisation beyond the cell.", "structures found by": "Three supercells of different shapes each had 138 Al and 69 Au sites. In each, 12 random Au atoms were replaced by Al. Each cell was shaken and relaxed on the learned potential PET-MAD, and PBEsol then relaxed its atoms and its cell. The disorder is frozen in, and wasn't annealed. We didn't calculate whether the crystal would hold so much, or would hold it in this form, so a real film may instead have other defects, clusters or a second phase.", "our tests": "We compared about 680 of our results with about 3 defects for each 100 sites, in PBEsol, with the dilute limit by another method and program, which they needn't match exactly. In hosts with ample carriers, about 530 defects with no spin gave a median of 0.99 times that limit, with four fifths between 0.78 and 1.22 times, and all between 0.3 and 2.5. Another 70 weak scatterers, whose limit is under 5 µΩ·cm, gave 0.8 to 2.3 times, and 34 that were run with spin 0.2 to 1.9. In semimetals and other hosts with few carriers, 46 gave 0.1 to 3.3 times. That leaves out the cases that we call unresolved and ten whose guests lay in another place, and no larger amount was compared. The functionals share these errors, so their spread is no bound on them.", "lab check": "This method narrowly passed its lab check on crystals. r²SCAN (or PBEsol, for three with moments) was off by a factor of 1.32 on average, where our limit for passing is 1.35, against the measured residual resistivities of 21 crystals with 2 to 26% of vacancies or solutes. It gave 0.6 to 1.3 times the measured value, but 3.5 times for one nitride whose perfect crystal is unstable. It put in the right order all ten pairs that differ only in amount, and whose measured values differ by over 20%. None had interstitials or exchanged atoms, and none was of NiAl, TiN, Ru, Mo, Rh or Ir.", "doubts": ["Spin–orbit coupling, which these values lack, raised the resistivity of a lone defect of their sort by 31% in our other runs."], "results": {"r²SCAN": {"the residual resistivity, in µΩ·cm": 14.4, "the same from each cell alone, µΩ·cm": [14.3, 15.7, 13.2], "the same from η of 0.2 to 0.6 eV, µΩ·cm": 16.6, "the same for the perfect crystal, which should give zero, µΩ·cm": 0.5, "states at the Fermi level, per eV and atom": 0.24, "the perfect crystal's states there": 0.32}, "PBEsol": {"the residual resistivity, in µΩ·cm": 14.6, "the same from each cell alone, µΩ·cm": [14.9, 15.4, 13.6], "the same from η of 0.2 to 0.6 eV, µΩ·cm": 16.7, "the same for the perfect crystal, which should give zero, µΩ·cm": 0.4, "states at the Fermi level, per eV and atom": 0.26, "the perfect crystal's states there": 0.33}, "LDA": {"the residual resistivity, in µΩ·cm": 14.7, "the same from each cell alone, µΩ·cm": [15.2, 15.4, 13.6], "the same from η of 0.2 to 0.6 eV, µΩ·cm": 16.8, "the same for the perfect crystal, which should give zero, µΩ·cm": 0.4, "states at the Fermi level, per eV and atom": 0.27, "the perfect crystal's states there": 0.33}}, "the methods' range, as % of their mean": 2, "the resistivity over the number of defects for each 100 of all the sites, µΩ·cm": {"r²SCAN": 2.5, "PBEsol": 2.5, "LDA": 2.5}, "each element's rough share of the states at the Fermi level within the atoms' spheres, in r²SCAN, %": {"Al": 45, "Au": 55}, "the relaxed cells, in PBEsol": {"density, g/cm³": 6.74, "the perfect crystal's density, g/cm³": 7.71, "swelling over the perfect crystal with as many sites, % by volume (unsure by 0.5 points or more)": 1.0, "the largest principal strain of any cell against the perfect crystal, at equal volumes, % (unsure by up to 2 points)": 0.4, "rms move of the atoms from their sites, Å": 0.04, "shortest and typical distance from an atom of the first element to the nearest of the second, Å": {"Au–Au": [4.22, 4.24], "Au–Al": [2.56, 2.58], "Al–Al": [2.62, 2.67]}}, "the first cell": {"vectors, Å": [[6.031, -9.039, 9.014], [-12.04, -9.031, -3.011], [9.046, -9.056, -12.035]], "atoms, Å": [["Al", 1.5, -16.56, -10.57], ["Al", 4.53, -13.58, -7.52], ["Al", 4.51, -13.58, -10.5], ["Al", 7.55, -10.61, -7.5], ["Al", 7.6, -10.57, -10.54], ["Al", -1.46, -16.6, -10.53], ["Al", 6.04, -12.06, -12.05], ["Al", 1.52, -19.66, -7.54], ["Al", 4.55, -16.58, -4.51], ["Al", 4.59, -16.56, -7.48], ["Al", 7.55, -13.59, -4.53], ["Al", 3.03, -18.1, -9.02], ["Al", 7.56, -13.59, -7.51], ["Al", -1.52, -19.62, -7.56], ["Al", -1.49, -19.6, -10.55], ["Al", 1.54, -16.52, -7.52], ["Al", 4.55, -19.58, -4.51], ["Al", 7.53, -16.61, -1.51], ["Al", 7.56, -16.58, -4.52], ["Al", 10.55, -13.57, -1.53], ["Al", 10.55, -13.58, -4.53], ["Al", 1.57, -19.62, -4.48], ["Al", 7.52, -19.59, -1.51], ["Al", 4.45, -7.55, -7.53], ["Al", 10.51, -16.54, -1.56], ["Al", 1.54, -22.55, -1.54], ["Al", 1.5, -22.57, -4.58], ["Al", 4.53, -19.59, -1.52], ["Al", -1.45, -13.54, -10.51], ["Al", 1.51, -10.54, -7.54], ["Al", -2.98, -15.06, -12.07], ["Al", -1.48, -16.57, -7.56], ["Al", 1.55, -13.56, -4.54], ["Al", 1.54, -13.55, -7.52], ["Al", 4.5, -10.61, -4.55], ["Al", 4.5, -10.59, -7.49], ["Al", -4.51, -16.59, -7.52], ["Al", -4.48, -16.58, -10.55], ["Al", -1.45, -13.52, -7.56], ["Al", 6.02, -9.05, -9.03], ["Al", 1.57, -16.54, -4.48], ["Al", 4.52, -13.62, -1.54], ["Al", 0.03, -18.09, -6.02], ["Al", 4.54, -13.6, -4.52], ["Al", 7.58, -10.58, -1.51], ["Al", 7.54, -10.6, -4.54], ["Al", -1.48, -16.59, -4.47], ["Al", 1.52, -19.57, -1.5], ["Al", 4.53, -16.59, 1.49], ["Al", 4.54, -16.59, -1.52], ["Al", 7.57, -13.62, 1.55], ["Al", 7.58, -13.61, -1.55], ["Al", -1.48, -19.58, -1.5], ["Al", -1.5, -19.63, -4.5], ["Al", 1.52, -16.59, -1.51], ["Al", 7.51, -16.6, 1.49], ["Al", -7.58, -13.51, -7.49], ["Al", 10.51, -13.51, 1.46], ["Al", -4.51, -10.53, -7.54], ["Al", -4.51, -13.49, -7.53], ["Al", -1.47, -10.51, -4.58], ["Al", -6.03, -15.06, -9.04], ["Al", -1.5, -10.54, -7.54], ["Al", 1.49, -7.54, -4.51], ["Al", -1.42, -13.53, -4.52], ["Al", 1.55, -10.52, -1.54], ["Al", -3.0, -15.04, -6.01], ["Al", 1.52, -10.56, -4.51], ["Al", 4.48, -7.48, -1.47], ["Al", 4.45, -7.54, -4.5], ["Al", -4.58, -13.54, -4.5], ["Al", -1.5, -16.59, -1.49], ["Al", 1.54, -13.6, 1.53], ["Al", 1.55, -13.6, -1.55], ["Al", 4.52, -10.52, 1.53], ["Al", 4.49, -10.58, -1.48], ["Al", -4.5, -16.57, -1.49], ["Al", -4.52, -16.57, -4.46], ["Al", -1.51, -13.63, -1.51], ["Al", 6.01, -9.06, -3.0], ["Al", 1.51, -16.58, 1.5], ["Al", 4.53, -13.56, 4.5], ["Al", 4.5, -13.61, 1.53], ["Al", 7.53, -10.55, 4.52], ["Al", 7.57, -10.52, 1.54], ["Al", -1.49, -16.58, 1.5], ["Al", 6.04, -12.09, 0.01], ["Al", 1.49, -4.52, -4.5], ["Al", -7.54, -10.54, -4.51], ["Al", -1.5, -19.56, 1.49], ["Al", -4.51, -7.51, -4.53], ["Al", -4.54, -10.49, -4.57], ["Al", -1.47, -7.49, -1.54], ["Al", -1.51, -7.53, -4.52], ["Al", 1.51, -4.51, -1.5], ["Al", -4.54, -13.59, -1.47], ["Al", -1.48, -10.55, 1.56], ["Al", -1.46, -10.53, -1.53], ["Al", 1.53, -7.52, 1.5], ["Al", -3.01, -12.04, -3.02], ["Al", 1.51, -7.53, -1.51], ["Al", -7.54, -13.54, -1.51], ["Al", -7.55, -13.54, -4.5], ["Al", -4.59, -10.54, -1.52], ["Al", -1.53, -13.6, 1.54], ["Al", 1.52, -10.55, 4.5], ["Al", 1.56, -10.52, 1.52], ["Al", 4.52, -7.54, 4.49], ["Al", 0.02, -12.07, 0.0], ["Al", 4.53, -7.53, 1.52], ["Al", -4.52, -13.57, 1.5], ["Al", -1.5, -16.57, 4.49], ["Al", -4.54, -4.54, -1.53], ["Al", 1.52, -13.55, 4.5], ["Al", 4.56, -10.5, 7.46], ["Al", 4.53, -10.55, 4.5], ["Al", -4.51, -16.57, 4.48], ["Al", -4.5, -16.57, 1.5], ["Al", -1.49, -13.55, 4.52], ["Al", -10.52, -10.54, -4.51], ["Al", -7.52, -7.53, -1.52], ["Al", -7.54, -10.54, -1.53], ["Al", 4.53, -16.54, -10.52], ["Al", -4.54, -7.5, -1.56], ["Al", -1.48, -4.54, 1.52], ["Al", -1.46, -4.54, -1.53], ["Al", -10.52, -10.55, -1.51], ["Al", -4.51, -10.6, 1.51], ["Al", 7.57, -16.59, -7.52], ["Al", -1.44, -7.51, 1.53], ["Al", 10.55, -13.58, -7.53], ["Al", -3.0, -9.03, 0.0], ["Al", 1.52, -4.51, 1.51], ["Al", 1.48, -19.62, -10.57], ["Al", -4.51, -13.57, 4.48], ["Al", 7.54, -19.6, -4.52], ["Al", -1.47, -10.54, 4.53], ["Al", 10.56, -16.58, -4.54], ["Al", 1.52, -7.53, 4.5], ["Al", 1.53, -22.63, -7.56], ["Al", -7.52, -13.56, 1.5], ["Al", 4.59, -19.62, -7.48], ["Al", 7.56, -22.61, -4.53], ["Al", 4.46, -10.56, -10.55], ["Al", 10.53, -19.56, -4.57], ["Al", 13.57, -16.58, -1.58], ["Al", 13.57, -16.58, -4.55], ["Al", 4.59, -22.56, -4.58], ["Al", -1.44, -16.62, -13.59], ["Al", 1.53, -13.56, -10.53], ["Au", 0.02, -18.08, -12.04], ["Au", 3.03, -15.08, -12.04], ["Au", 0.01, -21.1, -9.04], ["Au", 6.05, -15.09, -9.03], ["Au", 9.04, -12.07, -9.02], ["Au", 3.04, -21.09, -6.04], ["Au", 6.06, -18.08, -6.02], ["Au", 9.06, -15.09, -6.03], ["Au", 6.05, -21.11, -3.02], ["Au", 9.05, -18.1, -3.02], ["Au", 12.06, -15.08, -3.03], ["Au", -3.01, -18.07, -9.03], ["Au", 0.03, -15.07, -9.03], ["Au", 3.03, -12.05, -9.03], ["Au", 3.04, -15.08, -6.03], ["Au", 6.03, -12.09, -6.02], ["Au", 0.02, -21.1, -3.02], ["Au", 3.03, -18.08, -3.01], ["Au", 6.06, -15.08, -3.02], ["Au", 9.04, -12.07, -3.02], ["Au", 6.02, -18.09, -0.02], ["Au", 9.04, -15.08, -0.01], ["Au", -3.0, -12.06, -9.03], ["Au", 0.03, -12.05, -6.03], ["Au", 3.01, -9.06, -6.01], ["Au", -2.99, -18.09, -3.02], ["Au", 0.01, -15.07, -3.02], ["Au", 3.03, -12.07, -3.01], ["Au", 0.01, -18.07, -0.01], ["Au", 3.02, -15.08, -0.01], ["Au", 6.03, -15.08, 3.0], ["Au", 9.04, -12.05, 3.01], ["Au", -6.02, -12.05, -6.03], ["Au", -3.01, -9.03, -6.03], ["Au", -6.02, -15.06, -3.01], ["Au", 0.0, -9.04, -3.01], ["Au", 3.01, -6.03, -3.01], ["Au", -3.0, -15.07, 0.0], ["Au", 3.03, -9.03, 0.0], ["Au", -3.0, -18.07, 3.0], ["Au", 0.01, -15.06, 3.0], ["Au", 3.03, -12.06, 2.99], ["Au", 6.04, -9.04, 3.0], ["Au", 6.03, -12.05, 6.01], ["Au", -9.03, -12.05, -3.01], ["Au", -6.02, -9.03, -3.03], ["Au", -3.01, -6.02, -3.01], ["Au", -6.02, -12.04, -0.01], ["Au", 0.01, -6.02, -0.01], ["Au", -6.01, -15.07, 2.99], ["Au", -2.99, -12.05, 3.01], ["Au", 0.02, -9.04, 2.99], ["Au", 3.02, -6.02, 3.0], ["Au", -3.0, -15.06, 6.0], ["Au", 0.02, -12.05, 6.01], ["Au", 3.02, -9.04, 5.99], ["Au", 3.04, -27.12, -6.03]]}, "run_times": ["relaxations with the learned potential PET-MAD, and not DFT, 4 runs (207 atoms): 21 to 34 s each on 4 vCPUs (AMD EPYC, Intel Xeon).", "PBEsol relaxation, in VASP, 4 runs (207 atoms): 376 to 803 s each on 32 vCPUs (AMD EPYC, Intel Xeon).", "r²SCAN single point with optical matrix elements, in VASP, 6 runs (207 atoms): 1,427 to 3,749 s each on 32 vCPUs (AMD EPYC, Intel Xeon).", "PBEsol single point with optical matrix elements, in VASP, 6 runs (207 atoms): 1,274 to 1,689 s each on 32 vCPUs (AMD EPYC, Intel Xeon).", "LDA single point with optical matrix elements, in VASP, 6 runs (207 atoms): 966 to 1,751 s each on 32 vCPUs (AMD EPYC, Intel Xeon)."]}